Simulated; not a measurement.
{"formula": "BaAg2RuBr8", "space_group": "P-1", "property": "band gap", "method": {"name": "HSE06, without phonons or spin–orbit coupling", "program": "dft", "known_error": "In our one test on a magnet of a 4d or 5d metal HSE06's gap was about 2 eV wider than the measured one, and in 44 magnetic insulators of 3d metals it missed by 0.7 eV on average."}, "notes": ["Whether the gap is direct is judged in the zone of the magnetic cell, which is twice as large as the crystal's primitive cell and folds its bands.", "The remaining notes are on the crystal's structure and ground state.", "r²SCAN+rVV10 can choose the wrong magnetic order, or give one to a crystal that really has none."], "caution": "The crystal's structure or ground state is in some doubt; see the notes after the results.", "values": {"band_gap_eV": 1.01, "gap_type": "indirect", "least_direct_gap_eV": 1.14}, "structure": {"cell": {"a": 6.189, "b": 6.655, "c": 8.868, "alpha": 90.14, "beta": 90.72, "gamma": 110.45}, "sites": [["Ag", "2i", 0.0106, 0.5099, 0.234], ["Ba", "1a", 0, 0, 0], ["Ru", "1b", 0, 0, 0.5], ["Br", "2i", 0.2264, 0.7637, 0.4972], ["Br", "2i", 0.2588, 0.2351, 0.306], ["Br", "2i", 0.2637, 0.2313, 0.6994], ["Br", "2i", 0.3031, 0.6928, 0.9937]], "relaxed_in": "r²SCAN+rVV10", "starting_structure": "a calculated one from the Alexandria database"}, "ground_state": {"method": "r²SCAN+rVV10", "program": "dft", "energy_above_hull_meV_per_atom": 43, "band_gap_eV": 0.29, "magnetic_order": "antiferromagnetic"}, "notes_on_the_results": {"notes": ["The remaining notes are on the crystal's structure and ground state.", "The ground state leaves out spin–orbit coupling, which is strong on Ru, and can change or remove the moments, and with them the order and any gap."]}, "run_times": {"this_property": ["HSE06 single point with band energies (24 atoms, 12 k-points, bands at 9 k-points, spin-polarised): 2.1 min on 32 vCPUs (Intel Xeon)."]}}